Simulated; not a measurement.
{"formula": "Ca3MgIn3", "space_group": "C2/m", "property": "electric field gradients and quadrupole couplings", "method": {"name": "r²SCAN", "program": "dft", "known_error": "In our tests on 74 crystals, 83 quadrupole couplings of various elements lay typically 10% from the measured ones, and within 25% four times in five, though small ones can be far off."}, "notes": ["The gradients are for atoms at rest. Vzz is the tensor's principal value of largest size. A coupling is the size of eQVzz/h, for the isotope's tabulated quadrupole moment Q (Stone, IAEA, INDC(NDS)-0833, 2021). A site's number counts its element's sites in the structure's order.", "Spin–orbit coupling is left out, which can move the gradients at and beside In. In our tests it moved some heavy elements' by next to nothing, and Bi's in Bi₂Se₃ by over half."], "caution": "Some of these results are doubtful; see the notes after them.", "structure": {"cell": {"a": 11.982, "b": 4.721, "c": 15.695, "beta": 109.69}, "sites": [["Ca", "4i", 0.0233, 0, 0.3812], ["Ca", "4i", 0.1077, 0, 0.9225], ["Ca", "4i", 0.2374, 0, 0.2253], ["Mg", "4i", 0.2636, 0, 0.594], ["In", "4i", 0.3751, 0, 0.4489], ["In", "4i", 0.3907, 0, 0.9234], ["In", "4i", 0.4721, 0, 0.7655]], "relaxed_in": "r²SCAN", "starting_structure": "a calculated one from the Alexandria database"}, "values": {"sites": {"Ca1": {"Vzz_1e21_V_per_m2": 1.63, "asymmetry": 0.21, "isotope": "43Ca", "quadrupole_coupling_size_MHz": 1.61, "highest_NQR_line_MHz": 0.342}, "Ca2": {"Vzz_1e21_V_per_m2": 0.51, "asymmetry": 0.42, "isotope": "43Ca", "quadrupole_coupling_size_MHz": 0.499, "highest_NQR_line_MHz": 0.105}, "Ca3": {"Vzz_1e21_V_per_m2": 1.22, "asymmetry": 0.95, "isotope": "43Ca", "quadrupole_coupling_size_MHz": 1.21, "highest_NQR_line_MHz": 0.234}, "Mg": {"Vzz_1e21_V_per_m2": 0.75, "asymmetry": 0.89, "isotope": "25Mg", "quadrupole_coupling_size_MHz": 3.59, "highest_NQR_line_MHz": 0.967}, "In1": {"Vzz_1e21_V_per_m2": 8.17, "asymmetry": 0.85, "Vzz_axis": "towards a neighbouring Mg", "isotope": "115In", "quadrupole_coupling_size_MHz": 152, "highest_NQR_line_MHz": 23.8}, "In2": {"Vzz_1e21_V_per_m2": 3.46, "asymmetry": 0.21, "Vzz_axis": "along b", "isotope": "115In", "quadrupole_coupling_size_MHz": 64.7, "highest_NQR_line_MHz": 10.7}, "In3": {"Vzz_1e21_V_per_m2": 3.95, "asymmetry": 0.6, "Vzz_axis": "along b", "isotope": "115In", "quadrupole_coupling_size_MHz": 73.6, "highest_NQR_line_MHz": 11.9}}}, "ground_state": {"method": "r²SCAN", "program": "dft", "energy_above_hull_meV_per_atom": 49, "magnetic_order": "none"}, "notes_on_the_results": {"notes": ["At In2, a coarser mesh of k-points changes the gradient by 11%.", "At In3, a coarser mesh of k-points changes the gradient by 10%.", "By Löwdin's projections, In1's p orbital along the axis of Vzz holds 0.95 electrons, and the two across it 1.05 each on average; In2's p orbital along the axis of Vzz holds 0.91 electrons, and the two across it 0.85 each on average; In3's p orbital along the axis of Vzz holds 0.92 electrons, and the two across it 0.94 each on average. These counts move charge from anions to cations, so they compare only between sites with like neighbours, and to about 0.03 electron. In our tests an imbalance of under 0.2 electron followed the gradient poorly.", "At Ca1, Ca2, Ca3 and Mg, a coarser mesh of k-points may change the gradient by up to a quarter, or by 0.04 × 10²¹ V/m² where it is small.", "Where the asymmetry is near 1, Vzz's sign and axis say little."]}, "run_times": {"this_property": ["r²SCAN single point with electric field gradients, 2 runs (14 atoms): 14 s (288 k-points) and 39 s (540 k-points) on 16 vCPUs.", "r²SCAN single point (14 atoms, 288 k-points): 23 s on 16 vCPUs (AMD EPYC).", "Together these used 20 vCPU-minutes."]}}